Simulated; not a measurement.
{"formula": "MnV2O6", "space_group": "C2/m", "property": "band gap", "method": {"name": "HSE06, without phonons or spin–orbit coupling", "program": "dft", "known_error": "In our tests on 44 magnetic insulators of 3d metals, HSE06 missed the measured gap, mostly an edge of absorption, by 0.7 eV on average, and was usually too wide."}, "notes": ["The least direct gap is taken within one spin.", "HSE06's band edges were sought on its k-mesh, at points where the ground state's bands lie at or near their edges, and where its own levels pointed to a narrower gap. So a place that symmetry doesn't fix is usually taken from those bands, and is only rough.", "Coordinates of k are in the reciprocal axes of the conventional cell.", "The remaining notes are on the crystal's structure and ground state.", "r²SCAN+U can choose the wrong magnetic order, or give one to a crystal that really has none."], "caution": "The crystal's structure or ground state is in some doubt; see the notes after the results.", "values": {"band_gap_eV": 2.19, "gap_type": "indirect", "valence_top_at": "zone-boundary point k = (1, 0, −0.5)", "conduction_bottom_at": "zone-boundary point k = (0, 0, 0.5)", "least_direct_gap_eV": 2.33, "least_direct_gap_at": "near k = (0.54, 0.38, −0.52)", "sizes_of_the_largest_moments_within_atomic_spheres_μB": {"Mn": 4.13, "V": 0.12}}, "measured": ["Measured: band gap 1.31 eV (powder, diffuse reflectance).", "Measured: smallest direct gap 1.44 eV (powder, diffuse reflectance)."], "structure": {"cell": {"a": 9.325, "b": 3.505, "c": 6.742, "beta": 112.86}, "sites": [["Mn", "2a", 0, 0, 0], ["V", "4i", 0.1892, 0, 0.6484], ["O", "4i", 0.033, 0, 0.7127], ["O", "4i", 0.3062, 0, 0.4349], ["O", "4i", 0.344, 0, 0.8838]], "relaxed_in": "r²SCAN+U (U = 1.7 eV on Mn and 1 eV on V)", "starting_structure": "a calculated one from the Open Quantum Materials Database"}, "ground_state": {"method": "r²SCAN+U", "program": "dft", "energy_above_hull_meV_per_atom": 0, "band_gap_eV": 1.28, "magnetic_order": "ferromagnetic", "kind_of_order_is_decided_in_this_method": false}, "notes_on_the_results": {"notes": ["Both edges belong to the majority spin.", "The remaining notes are on the crystal's structure and ground state.", "The crystal's relaxation began in space group P-1 with 9 atoms in the primitive cell, and ended within 0.03 Å of the higher symmetry of space group C2/m.", "The magnetic order is undecided, since the lowest states are too close to rank with confidence.", "The gap depends on the order: in r²SCAN+U and on the same k-points, another state, with opposed spins and no net moment, has a gap that is 0.28 eV wider."]}, "run_times": {"this_property": ["HSE06 single point with band energies (9 atoms, 81 k-points, bands at 8 k-points, spin-polarised): 19 s on 16 vCPUs (AMD EPYC)."]}}